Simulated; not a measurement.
{"formula": "Au(SeO3)Cl", "space_group": "P-1", "property": "one free layer's structure and bands, and the energy to peel it off the crystal", "method": {"name": "r²SCAN+rVV10, with HSE06 for the gap that is marked so", "program": "dft", "known_error": "In our tests its exfoliation energies lay within the wide scatter of measurements for three crystals and 35% under the one measurement for a fourth, the gaps of 11 monolayers were on average a fifth narrower than tunnelling spectra give on a substrate (which itself narrows them), and the ionisation energies of three dichalcogenides were within 0.15 eV of the usual values on a substrate, so that with the narrow gaps their affinities came out 0.4 to 0.6 eV too large, while wide-gap BN's ionisation energy was 1.5 eV too small. Those tests were all without HSE06."}, "notes": ["Energies are for each Å² that the layer has in the crystal.", "Here k is in the reciprocal vectors of the layer's cell.", "The layer's other figures leave out spin–orbit coupling.", "The shortest contact between the crystal's layers is O–O.", "The layer was relaxed with about 14 Å of vacuum between its images, keeping its symmetry, and wasn't tested for distortions or unstable vibrations. Its cell is converged to about 0.3% by its stress, with any steps made between relaxations in fixed cells.", "The space group and the ground state are the bulk crystal's, as are the sizes of the errors in the later notes, though their warnings about the method hold for the layer too.", "The remaining notes are on the crystal's structure and ground state.", "In our tests on compounds of Rh, Ir, Pd, Pt or Au with oxygen or a halogen, the gap in r²SCAN+rVV10 was typically 30 to 50% narrower than HSE06's, which may itself be too wide."], "caution": "Some of these results are doubtful; see the notes after them.", "structure": {"free_layer": {"layer_group_in_its_standard_setting": "p-1", "cell": {"a": 9.522, "b": 10.147, "gamma": 96.33}, "columns": ["element", "x", "y", "height_Å"], "atoms": [["Au", 0.6011, 0.819, -0.086], ["Au", 0.0, 0.0, 0.0], ["Au", 0.0, 0.5, 0.0], ["Au", 0.3989, 0.181, 0.086], ["Se", 0.1261, 0.2582, -1.523], ["Se", 0.7153, 0.1184, -0.708], ["Se", 0.2847, 0.8815, 0.708], ["Se", 0.8739, 0.7418, 1.523], ["Cl", 0.4876, 0.3373, -1.391], ["Cl", 0.2072, 0.5626, -1.097], ["Cl", 0.7928, 0.4374, 1.097], ["Cl", 0.5124, 0.6627, 1.391], ["O", 0.0366, 0.1027, -1.706], ["O", 0.6775, 0.9633, -1.384], ["O", 0.9805, 0.3276, -0.95], ["O", 0.1657, 0.9095, -0.53], ["O", 0.414, 0.877, -0.495], ["O", 0.7939, 0.7592, -0.005], ["O", 0.2061, 0.2408, 0.005], ["O", 0.586, 0.123, 0.495], ["O", 0.8343, 0.0905, 0.53], ["O", 0.0195, 0.6724, 0.95], ["O", 0.3225, 0.0367, 1.384], ["O", 0.9634, 0.8973, 1.706]], "relaxed_in": "r²SCAN+rVV10"}, "bulk_crystal": {"cell": {"a": 4.171, "b": 9.725, "c": 10.543, "alpha": 80.25, "beta": 87.65, "gamma": 86.92}, "sites": [["Au", "1a", 0, 0, 0], ["Au", "1b", 0, 0, 0.5], ["Au", "2i", 0.003, 0.5801, 0.1864], ["Se", "2i", 0.2212, 0.7134, 0.8982], ["Se", "2i", 0.3072, 0.1337, 0.7263], ["Cl", "2i", 0.2719, 0.1992, 0.432], ["Cl", "2i", 0.357, 0.497, 0.654], ["O", "2i", 0.0288, 0.7628, 0.2457], ["O", "2i", 0.0864, 0.0043, 0.6831], ["O", "2i", 0.0695, 0.3982, 0.1261], ["O", "2i", 0.0886, 0.1706, 0.0699], ["O", "2i", 0.3447, 0.6468, 0.0502], ["O", "2i", 0.3766, 0.0459, 0.8788]], "relaxed_in": "r²SCAN+rVV10", "starting_structure": "a measured one from the Crystallography Open Database"}}, "values": {"exfoliation_energy_meV_per_Å2": 21.0, "exfoliation_energy_meV_per_atom": 88, "layer_band_gap_eV": 1.83, "layer_gap_is_direct": null, "layer_least_direct_gap_eV": 1.86, "layer_least_direct_gap_at": "Γ", "layer_band_gap_hse06_eV": 2.93, "layer_band_gap_with_spin_orbit_eV": 1.83, "layer_ionisation_energy_eV": 7.28, "layer_electron_affinity_eV": 5.44, "layer_magnetic_order": "none", "layer_thickness_between_outermost_nuclei_Å": 3.41, "layer_strain_when_freed_percent": {"least": -5.5, "greatest": 0.6}, "layer_spacing_in_the_crystal_Å": 4.16, "shortest_contact_between_layers_Å": 2.78}, "ground_state": {"method": "r²SCAN+rVV10", "program": "dft", "energy_above_hull_meV_per_atom": 0, "magnetic_order": "none"}, "notes_on_the_results": {"notes": ["The layer changes its shape when it's freed, with atoms moving by up to 0.7 Å.", "The layer's gap comes out indirect, with its valence top at k = (0.5, 0) and its conduction bottom at Γ, but by under 0.1 eV, too little for the method to settle.", "In HSE06, by the DFT code, at the same positions and without spin–orbit coupling, the layer's gap is 2.93 eV, direct or nearly so. The crystal's gap in HSE06 is 2.76 eV.", "In the DFT code's r²SCAN+rVV10, the layer's gap is 1.83 eV with spin–orbit coupling and 1.83 eV without."]}, "run_times": {"this_property": ["r²SCAN+rVV10 single point, 18 runs (24 atoms): from 9 s (9 k-points, cell with vacuum) to 22 s (63 k-points) on 16 vCPUs (AMD EPYC), summing to 4.6 min.", "r²SCAN+rVV10 single point (24 atoms, 4 k-points, cell with vacuum): 37 s on 4 vCPUs (AMD EPYC).", "r²SCAN+rVV10 relaxation in a fixed cell, 8 runs (24 atoms, 9 k-points, cell with vacuum): from 22 s to 33 s (both of those: 6 steps) on 16 vCPUs (AMD EPYC), summing to 3.6 min.", "r²SCAN+rVV10 single point with band energies, 4 runs (24 atoms, cell with vacuum): from 35 s (9 k-points, bands at 37 k-points) to 64 s (9 k-points, bands at 53 k-points) on 16 vCPUs (AMD EPYC), summing to 3.1 min.", "HSE06 single point with band energies (24 atoms, 4 k-points, bands at 1 k-point, cell with vacuum): 35 s on 32 vCPUs (AMD EPYC).", "HSE06 single point with band energies (24 atoms, 24 k-points, bands at 1 k-point): 35 s on 16 vCPUs (AMD EPYC).", "r²SCAN+rVV10+SOC single point with band energies (24 atoms, 4 k-points, bands at 12 k-points, cell with vacuum): 40 s on 16 vCPUs (AMD EPYC).", "Together these used 3.7 vCPU-hours."]}}